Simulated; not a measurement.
{"formula": "CaH2P2O7", "space_group": "C2/c", "property": "electronic permittivity and Born charges", "method": {"name": "HSE06 perturbation theory, with the ions held, on the structure from r²SCAN", "program": "dft", "known_error": "In our tests of HSE06 on 19 crystals without moments, the electronic permittivity was typically 2% from the measured one, and at worst 35% too low, but no tested crystal was molecular or hydrogen-bonded."}, "notes": ["The indices and the reflectance, at normal incidence, hold well below the gap and above the vibrations, and the polarisability is by Clausius and Mossotti's relation. A single permittivity is a mean over directions, and the single index and the reflectance follow from the mean electronic permittivity. The principal indices are listed lowest first, and the birefringence is their spread.", "Tensors have x along a and y in the plane of a and b, and a Born tensor is that of the atom at its site's listed position, with a row for each direction of the field. An element's sites are numbered in the structure's order.", "The structure's stability wasn't tested in HSE06.", "The remaining notes are on the crystal's structure and ground state.", "The gap in r²SCAN is typically 20 to 30% too narrow, by our tests."], "values": {"electronic_permittivity": 2.35, "refractive_index": 1.53, "principal_refractive_indices": [1.497, 1.523, 1.576], "birefringence": 0.079, "reflectance_below_the_gap": 0.044, "electronic_polarisability_Å3_per_formula_unit": 10.6, "electronic_permittivity_tensor": [[2.31, 0, -0.03], [0, 2.48, 0], [-0.03, 0, 2.26]], "born_charges_e": [{"site": "Ca", "mean": 2.53, "tensor": [[2.47, 0.05, -0.02], [-0.15, 2.59, -0.1], [-0.07, -0.32, 2.53]]}, {"site": "H", "mean": 0.82, "tensor": [[0.33, -0.08, 0.01], [0.19, 1.72, -0.26], [-0.04, -0.28, 0.4]]}, {"site": "P", "mean": 3.38, "tensor": [[3.6, 0, -0.21], [0.42, 3.39, -0.3], [-0.12, 0.06, 3.17]]}, {"site": "O1", "mean": -1.64, "tensor": [[-2.64, 0, 0.81], [0, -1.15, 0], [0.69, 0, -1.14]]}, {"site": "O2", "mean": -1.54, "tensor": [[-1.15, -0.21, -0.1], [-0.32, -1.98, -0.51], [-0.17, -0.69, -1.48]]}, {"site": "O3", "mean": -1.48, "tensor": [[-1.14, 0.1, -0.5], [-0.04, -1.73, 0.38], [-0.4, 0.27, -1.57]]}, {"site": "O4", "mean": -1.63, "tensor": [[-1.56, 0.43, 0.4], [0.4, -2.12, -0.28], [0.42, -0.15, -1.22]]}]}, "measured": ["Measured on CaH2P2O7 (phase not stated): refractive index 1.518 (at 589 nm, along c).", "Measured on CaH2P2O7 (phase not stated): refractive index 1.578 (at 589 nm, in the basal plane)."], "structure": {"cell": {"a": 7.355, "b": 8.094, "c": 9.81, "beta": 100.97}, "sites": [["Ca", "4a", 0, 0, 0], ["H", "8f", 0.2138, 0.293, 0.1509], ["P", "8f", 0.1643, 0.3849, 0.6907], ["O", "4e", 0, 0.5252, 0.25], ["O", "8f", 0.0918, 0.24, 0.6049], ["O", "8f", 0.1949, 0.1728, 0.174], ["O", "8f", 0.2433, 0.0206, 0.8755]], "relaxed_in": "r²SCAN", "starting_structure": "a calculated one from the Materials Project"}, "ground_state": {"method": "r²SCAN", "program": "dft", "energy_above_hull_meV_per_atom": 0, "magnetic_order": "none"}, "run_times": {"this_property": ["HSE06 single point (24 atoms, 12 k-points): 17 s on 16 vCPUs (Intel Xeon).", "HSE06 DFPT permittivity and Born charges with their ground state (24 atoms, 12 k-points, further k-points of its own for the field's response): 57 s on 16 vCPUs (AMD EPYC).", "Together these used 20 vCPU-minutes."]}}